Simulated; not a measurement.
{"formula": "Ru3B", "space_group": "Cmcm", "property": "electric field gradients and quadrupole couplings", "method": {"name": "r²SCAN", "program": "dft", "known_error": "In our tests on 74 crystals, 83 quadrupole couplings of various elements lay typically 10% from the measured ones, and within 25% four times in five, though small ones can be far off."}, "notes": ["The gradients are for atoms at rest. Vzz is the tensor's principal value of largest size. A coupling is the size of eQVzz/h, for the isotope's tabulated quadrupole moment Q (Stone, IAEA, INDC(NDS)-0833, 2021). A site's number counts its element's sites in the structure's order."], "caution": "Some of these results are doubtful; see the notes after them.", "structure": {"cell": {"a": 2.798, "b": 9.012, "c": 7.385}, "sites": [["Ru", "4c", 0, 0.0816, 0.25], ["Ru", "8f", 0, 0.3676, 0.067], ["B", "4c", 0, 0.7645, 0.25]], "relaxed_in": "r²SCAN", "starting_structure": "a guess, made by putting other elements into another crystal's structure, and relaxing or resizing it with learned potentials"}, "values": {"sites": {"Ru1": {"Vzz_1e21_V_per_m2": 2.78, "asymmetry": 0.53, "isotope": "101Ru", "quadrupole_coupling_size_MHz": 31.0, "highest_NQR_line_MHz": 8.84}, "Ru2": {"Vzz_1e21_V_per_m2": 2.95, "asymmetry": 0.3, "isotope": "101Ru", "quadrupole_coupling_size_MHz": 32.8, "highest_NQR_line_MHz": 9.67}, "B": {"Vzz_1e21_V_per_m2": -0.33, "asymmetry": 0.62, "Vzz_axis": "along a", "isotope": "11B", "quadrupole_coupling_size_MHz": 0.32, "highest_NQR_line_MHz": 0.17}}}, "ground_state": {"method": "r²SCAN", "program": "dft", "energy_above_hull_meV_per_atom": 58, "magnetic_order": "none"}, "notes_on_the_results": {"notes": ["By Löwdin's projections, B's p orbital along the axis of Vzz holds 0.85 electrons, and the two across it 0.87 each on average. These counts move charge from anions to cations, so they compare only between sites with like neighbours, and to about 0.03 electron. In our tests an imbalance of under 0.2 electron followed the gradient poorly.", "At Ru1 and Ru2, a coarser mesh of k-points may change the gradient by up to a quarter, or by 0.04 × 10²¹ V/m² where it is small."]}, "run_times": {"this_property": ["r²SCAN single point with electric field gradients, 2 runs (8 atoms): 11 s (2,160 k-points) and 15 s (4,200 k-points) on 16 vCPUs (AMD EPYC).", "r²SCAN single point (8 atoms, 960 k-points): 22 s on 4 vCPUs (AMD EPYC).", "Together these used 8.4 vCPU-minutes."]}}